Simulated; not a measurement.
{"title": "The residual resistivity of Ni2Si (δ phase) with vacancies on sites of Ni, 3.1 for each 100 of all its sites, which is 5% of its Ni sites", "composition, at.%": {"Si": 34.4, "Ni": 65.6}, "the perfect crystal": "Ni2Si (δ phase), Pnma (62)", "series": ["The residual resistivity of Ni2Si (δ phase) with vacancies on sites of Ni", "The residual resistivity of Ni2Si (δ phase) with defects, about 3 for each 100 of all the crystal's sites", "The residual resistivity of silicides with vacancies on sites of the other element, about 3 for each 100 of all the crystal's sites"], "method": "The Kubo–Greenwood formula, summed by our own script on the levels and velocities of plane-wave PAW DFT in VASP 6.6.1, in r²SCAN, PBEsol and LDA, all on structures that PBEsol relaxed at 400 eV on 2×2×2 k-points. Each method has one self-consistent run on each cell, on 8 other inequivalent k-points, at 400 eV, with a Gaussian smearing of 0.1 eV and the PBE PAW datasets Si and Ni. These cells have no spin, since PBEsol, begun with parallel moments, had kept none over 0.15 μB by the end of its relaxation, though its iterations can lose weak ones. A periodic cell conducts perfectly by itself, so each one's conductivity, as a mean over directions, was summed with an added scattering rate η of 0.1 to 0.5 eV (a Lorentzian's half width), and fitted to 1/(ρ + aη) + cη. The result is the cells' mean ρ, and the extrapolation is our own. The atoms are at rest, so it leaves out phonons, as well as grain boundaries, surfaces, spin–orbit coupling and localisation beyond the cell.", "structures found by": "Three supercells of different shapes each had 64 Si and 128 Ni sites. In each, 6 random Ni atoms were taken out. Each cell was shaken and relaxed on the learned potential PET-MAD, and PBEsol then relaxed its atoms and its cell. The disorder is frozen in, and wasn't annealed. We didn't calculate whether the crystal would hold so much, or would hold it in this form, so a real film may instead have other defects, clusters or a second phase.", "our tests": "We compared about 680 of our results with about 3 defects for each 100 sites, in PBEsol, with the dilute limit by another method and program, which they needn't match exactly. In hosts with ample carriers, about 530 defects with no spin gave a median of 0.99 times that limit, with four fifths between 0.78 and 1.22 times, and all between 0.3 and 2.5. Another 70 weak scatterers, whose limit is under 5 µΩ·cm, gave 0.8 to 2.3 times, and 34 that were run with spin 0.2 to 1.9. In semimetals and other hosts with few carriers, 46 gave 0.1 to 3.3 times. That leaves out the cases that we call unresolved and ten whose guests lay in another place, and no larger amount was compared. The functionals share these errors, so their spread is no bound on them.", "lab check": "This method narrowly passed its lab check on crystals. r²SCAN (or PBEsol, for three with moments) was off by a factor of 1.32 on average, where our limit for passing is 1.35, against the measured residual resistivities of 21 crystals with 2 to 26% of vacancies or solutes. It gave 0.6 to 1.3 times the measured value, but 3.5 times for one nitride whose perfect crystal is unstable. It put in the right order all ten pairs that differ only in amount, and whose measured values differ by over 20%. None had interstitials or exchanged atoms, and none was of NiAl, TiN, Ru, Mo, Rh or Ir.", "doubts": ["The perfect crystal should give zero, but gives 4.4 µΩ·cm in r²SCAN, 4.8 µΩ·cm in PBEsol and 4.8 µΩ·cm in LDA, as the fit can take low transitions between a crystal's own bands for scattering. This value may be too high by about as much.", "Some of these results are doubtful; see the notes after them."], "the methods' range, as % of their mean": 3, "each element's rough share of the states at the Fermi level within the atoms' spheres, in r²SCAN, %": {"Si": 7, "Ni": 93}, "the first cell": {"vectors, Å": [[-9.753, -3.69, -7.014], [-9.739, 3.692, 6.993], [-0.008, 11.065, -7.0]], "atoms, Å": [["Si", -10.73, 0.94, 0.75], ["Si", -3.91, 10.21, -7.79], ["Si", -13.2, 12.0, -4.3], ["Si", -11.17, 2.78, 4.31], ["Si", -10.72, 4.61, 0.77], ["Si", -3.91, 2.69, -0.8], ["Si", -13.16, 4.62, 2.76], ["Si", -1.41, 2.74, -2.68], ["Si", -10.75, 8.31, -6.23], ["Si", -3.9, 6.45, -7.78], ["Si", -13.22, 8.3, -4.3], ["Si", -11.18, 10.15, -2.74], ["Si", -5.89, 0.92, -6.22], ["Si", -8.58, 2.77, -0.88], ["Si", -8.28, 0.92, -4.31], ["Si", -6.44, 2.79, -2.68], ["Si", -5.8, 0.9, 0.77], ["Si", -8.83, 13.92, -0.82], ["Si", -8.29, 11.98, -4.33], ["Si", -6.34, 2.79, 4.29], ["Si", -5.89, 4.61, -6.21], ["Si", -8.72, 6.44, -0.81], ["Si", -8.28, 4.6, -4.28], ["Si", -6.37, 6.35, -2.69], ["Si", -5.85, 4.62, 0.79], ["Si", -18.55, 2.69, -0.83], ["Si", -8.3, 4.62, 2.7], ["Si", -16.16, 2.85, -2.71], ["Si", -5.88, 8.28, -6.19], ["Si", -8.8, 10.16, -0.79], ["Si", -8.32, 8.29, -4.3], ["Si", -6.32, 10.13, -2.71], ["Si", -15.67, 4.63, -6.23], ["Si", -8.74, 2.75, -7.84], ["Si", -8.32, 8.32, 2.69], ["Si", -16.15, 6.37, -2.72], ["Si", -15.68, 8.3, -6.21], ["Si", -8.76, 6.45, -7.81], ["Si", -18.11, 8.29, -4.34], ["Si", -6.33, 6.45, -9.71], ["Si", -10.68, -2.77, -6.27], ["Si", -13.63, 10.15, -7.8], ["Si", -13.21, 8.31, -11.29], ["Si", -11.15, -0.91, -2.72], ["Si", -10.67, 8.38, 0.79], ["Si", -3.9, 6.44, -0.79], ["Si", -3.4, 4.6, -4.28], ["Si", -1.45, 6.44, -2.73], ["Si", -10.76, 0.92, -6.24], ["Si", -13.64, 2.79, -0.8], ["Si", -13.22, 0.94, -4.31], ["Si", -11.14, 2.77, -2.72], ["Si", -10.69, 11.91, 0.8], ["Si", -13.63, 6.46, -7.8], ["Si", -3.44, 8.28, -4.3], ["Si", -11.21, 6.47, -9.72], ["Si", -10.75, 4.6, -6.23], ["Si", -13.62, 6.44, -0.8], ["Si", -13.18, 4.61, -4.29], ["Si", -11.17, 6.45, -2.71], ["Si", -15.59, 0.92, 0.79], ["Si", -8.68, 10.17, -7.83], ["Si", -8.33, 8.3, -11.28], ["Si", -6.36, -0.84, -2.69], ["Ni", -9.97, 12.01, -1.47], ["Ni", -14.39, 2.78, 1.48], ["Ni", -12.4, 11.99, -2.06], ["Ni", -11.94, 2.78, 2.03], ["Ni", -10.57, 12.0, -3.95], ["Ni", -4.07, -0.91, -3.05], ["Ni", -13.02, 0.94, 0.41], ["Ni", -1.59, 10.13, -7.4], ["Ni", -4.65, 2.76, -5.54], ["Ni", -2.67, 0.92, -1.98], ["Ni", -11.95, 6.44, 2.05], ["Ni", -10.56, 4.6, 3.1], ["Ni", -4.1, 2.77, -3.05], ["Ni", -13.01, 4.61, 0.44], ["Ni", -1.59, 2.76, -0.42], ["Ni", -9.97, 8.31, -1.47], ["Ni", -14.41, 10.13, -5.55], ["Ni", -12.41, 8.29, -2.06], ["Ni", -11.97, 10.15, -4.98], ["Ni", -10.59, 8.3, -3.94], ["Ni", -13.8, 10.15, -3.08], ["Ni", -13.02, 8.3, -6.58], ["Ni", -11.37, 10.15, -0.47], ["Ni", -9.53, 2.75, -5.58], ["Ni", -7.09, 2.76, -4.95], ["Ni", -5.69, 0.95, -3.89], ["Ni", -8.86, 2.76, -3.11], ["Ni", -8.13, 0.89, -6.66], ["Ni", -6.37, 2.74, -0.41], ["Ni", -14.86, 8.31, -8.45], ["Ni", -9.49, 2.76, 1.4], ["Ni", -7.54, 12.0, -2.06], ["Ni", -7.08, 2.78, 2.01], ["Ni", -5.74, 12.0, -3.92], ["Ni", -8.91, 2.76, 3.89], ["Ni", -8.05, 0.93, 0.35], ["Ni", -16.26, 10.16, -7.44], ["Ni", -5.15, 4.6, -1.5], ["Ni", -9.54, 6.46, -5.55], ["Ni", -7.09, 6.43, -4.94], ["Ni", -5.69, 4.59, -3.94], ["Ni", -8.89, 6.43, -3.09], ["Ni", -8.17, 4.6, -6.59], ["Ni", -6.46, 6.46, -0.42], ["Ni", -14.85, 0.93, -1.47], ["Ni", -9.53, 6.46, 1.45], ["Ni", -17.35, 0.94, -2.02], ["Ni", -7.1, 6.49, 2.03], ["Ni", -15.5, 0.96, -3.92], ["Ni", -8.87, 6.48, 3.9], ["Ni", -8.11, 4.62, 0.38], ["Ni", -16.24, 2.75, -0.42], ["Ni", -5.1, 8.32, -1.44], ["Ni", -9.51, 10.17, -5.58], ["Ni", -7.52, 8.26, -2.05], ["Ni", -7.08, 10.12, -4.98], ["Ni", -5.71, 8.26, -3.9], ["Ni", -8.9, 10.14, -3.1], ["Ni", -8.15, 8.29, -6.59], ["Ni", -6.53, 10.16, -0.42], ["Ni", -14.92, 4.61, -1.51], ["Ni", -16.9, 6.45, -4.98], ["Ni", -15.45, 4.62, -3.97], ["Ni", -8.94, 2.75, -10.13], ["Ni", -8.2, 8.32, 0.4], ["Ni", -6.49, 2.77, -7.42], ["Ni", -14.84, 8.3, -1.47], ["Ni", -9.55, 6.44, -12.56], ["Ni", -7.55, 4.58, -9.07], ["Ni", -16.85, 10.14, -4.97], ["Ni", -15.49, 8.27, -3.92], ["Ni", -8.93, 6.45, -10.09], ["Ni", -17.95, 8.32, -6.63], ["Ni", -6.49, 6.46, -7.42], ["Ni", -9.97, 8.32, -8.47], ["Ni", -4.63, 2.75, 1.46], ["Ni", -12.42, 8.32, -9.05], ["Ni", -11.97, -0.9, -4.96], ["Ni", -10.61, 8.3, -10.95], ["Ni", -13.81, -0.9, -3.08], ["Ni", -3.21, 0.92, 0.46], ["Ni", -11.35, 10.17, -7.45], ["Ni", -9.93, 0.9, -8.5], ["Ni", -4.64, 6.45, -5.53], ["Ni", -2.67, 4.59, -2.02], ["Ni", -2.15, 6.45, -5.01], ["Ni", -10.58, 8.28, 3.08], ["Ni", -4.06, 6.44, -3.07], ["Ni", -12.99, 8.29, 0.42], ["Ni", -11.37, 2.75, -7.46], ["Ni", -9.9, 0.95, -1.49], ["Ni", -14.4, 2.78, -5.55], ["Ni", -12.39, 0.94, -2.06], ["Ni", -11.96, 2.77, -4.96], ["Ni", -10.54, 0.92, -3.95], ["Ni", -13.83, 2.77, -3.07], ["Ni", -13.05, 0.91, -6.6], ["Ni", -11.36, 2.78, -0.45], ["Ni", -9.98, 4.6, -8.49], ["Ni", -4.64, 10.13, -5.55], ["Ni", -12.42, 4.6, -9.05], ["Ni", -2.23, 10.14, -4.95], ["Ni", -10.62, 4.63, -10.93], ["Ni", -4.05, 10.14, -3.08], ["Ni", -3.26, 8.3, -6.59], ["Ni", -11.35, 6.45, -7.43], ["Ni", -9.9, 4.59, -1.49], ["Ni", -14.42, 6.47, -5.56], ["Ni", -12.41, 4.61, -2.03], ["Ni", -11.98, 6.46, -4.96], ["Ni", -10.57, 4.62, -3.94], ["Ni", -13.83, 6.44, -3.08], ["Ni", -13.02, 4.61, -6.58], ["Ni", -11.33, 6.47, -0.42], ["Ni", -5.09, 8.31, -8.45], ["Ni", -9.53, -0.93, -5.58], ["Ni", -7.53, 8.32, -9.04], ["Ni", -7.08, -0.9, -4.95], ["Ni", -15.47, 12.01, -3.91], ["Ni", -8.89, -0.9, -3.1], ["Ni", -17.87, 0.92, 0.44], ["Ni", -6.42, 10.15, -7.42]]}, "notes_on_the_results": {"doubts": ["In r²SCAN, PBEsol and LDA a higher range of η moves the value by over 20%."]}, "run_times": ["relaxations with the learned potential PET-MAD, and not DFT, 4 runs (186 to 192 atoms): 82 to 111 s each on 4 vCPUs (AMD EPYC).", "PBEsol test for moments, in VASP, 4 runs (186 to 192 atoms): 1,002 to 1,666 s each on 32 vCPUs (AMD EPYC, Intel Xeon).", "PBEsol relaxation, in VASP, 4 runs (186 to 192 atoms): 1,803 to 2,201 s each on 32 vCPUs (AMD EPYC, Intel Xeon).", "r²SCAN single point with optical matrix elements, in VASP, 6 runs (186 to 192 atoms): 2,034 to 3,402 s each on 32 vCPUs (AMD EPYC, Intel Xeon).", "PBEsol single point with optical matrix elements, in VASP, 6 runs (186 to 192 atoms): 1,201 to 2,787 s each on 32 vCPUs (AMD EPYC).", "LDA single point with optical matrix elements, in VASP, 6 runs (186 to 192 atoms): 1,175 to 2,052 s each on 32 vCPUs (AMD EPYC, Intel Xeon)."]}